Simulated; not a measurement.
{"fragment": "SiHSiH", "formula": "Si2H2", "face": "Ru(10-11)", "about": "Part of a network of reactions for the thermal atomic layer deposition of Ru on itself. The slab was cut from the crystal at rev-vdW-DF2's lattice (a = 2.711, c = 4.276 Å), and is 6.5 Å thick, with its lowest 50% of atoms held. In rev-vdW-DF2 its surface energy is 10% above that of the lowest face that was tried, (0001). In rev-vdW-DF2's tests of this slab with Cl, CO and an adatom, a finer k-mesh than the energies' moved an energy of adsorption by up to 0.02 eV (1.0%), a wider cell (where the site was the same) by 0.008 eV (0.4%), and more held layers by 0.09 eV (4.8%), where the percentages are of those energies' mean size.", "method": "Plane-wave PAW DFT. rev-vdW-DF2 made the structures and vibrations, from starts that learned potentials proposed, and r²SCAN+rVV10, optB88-vdW and RPBE are single points on those structures. optB88-vdW is close kin to rev-vdW-DF2, so their agreement shows little, and RPBE has no dispersion, so it binds large fragments too weakly. A star marks what is adsorbed. Each fragment is alone in its cell on a clean face, where a film that grows is crowded and rough. Energies are electronic, with no zero-point energy unless they say so. The slab is Ru56, with its lowest 28 atoms held, in a cell of 0.93 nm² by 22.5 Å, with a dipole correction. Its k-mesh is 2×2 shifted for structures and 3×3 for energies, which are extrapolated from a Gaussian smearing of 0.2 eV. Each energy had a search for lower electronic states. rev-vdW-DF2's also tested for a magnet, and the other methods have spin only where it found one. Free molecules and solids were relaxed in rev-vdW-DF2 too, in cells and meshes of their own, and each method has one cutoff for them and the slab. Atoms count as bonded within 1.22 times the sum of their covalent radii plus 0.1 Å, and hollows of different stacking aren't told apart. Wavenumbers are with the slab held still, so by the reduced mass the stretch of a bond to one of its atoms is too low, by up to about half where that atom is much the lighter.", "search": "The learned potential PET-MAD relaxed 40 starts, which were made by docking it at random sites. It then tried 16 changes to the lowest. Another learned potential relaxed 96 more starts. DFT relaxed 2 of the proposed structures.", "known_errors": ["Against 9 binding energies of H, O and small molecules on Ru, Rh and Ir, derived from measurements, the mean absolute error was 0.33 eV (29% of the mean size) in rev-vdW-DF2, 0.49 (43%) in r²SCAN+rVV10, 0.33 (29%) in optB88-vdW and 0.29 (25%) in RPBE. In rev-vdW-DF2, all of them were too strong. RPBE's error is mostly that of NH₃ and two alkanes, which it binds too weakly or not at all. In rev-vdW-DF2, 7 differences between them of over 0.2 eV (0.61 on average) were 25% off, and 100% had the right sign. So rev-vdW-DF2 missed our pass mark (0.2 eV and 25%, with differences under 50% off and 85% right in sign). Trends between faces are barely tested. No measured case had a halogen, a precursor or a large ligand, or was on Mo or a compound.", "A random 75 early fragments were searched again, about three times as hard and from another seed. In rev-vdW-DF2 that found a state over 0.1 eV lower (3% of a mean formation energy) in 6 of them, by at most 0.8 eV. The larger ones among them had had about 50 to 65 starts on PET-MAD, where later ones have 112."], "first_starts_that_became_something_else_on_PET-MAD": {"SiHSi* + H*": 10, "Si2* + 2 H*": 8, "2 SiH*": 1, "2 H* + 2 Si*": 1, "others": 1}, "formation_energy_eV": {"reaction": "2 SiH4(g) → SiHSiH* + 3 H2(g)", "rev-vdW-DF2": -4.75, "r²SCAN+rVV10": -5.16, "optB88-vdW": -4.4, "RPBE": -3.91, "range": "1.25 eV, 27% of their mean size (0.76 eV without RPBE)", "signs": "agree"}, "in_rev-vdW-DF2": {"bonded": "Si to 4 Ru (×2)", "bonds_to_the_slab_Å": {"Si1–Ru(s)": [2.42, 2.44, 2.46, 2.46], "Si3–Ru(s)": [2.42, 2.44, 2.46, 2.46]}, "own_bonds_Å": {"Si1–H2": 1.5, "Si1–Si3": 2.86, "Si3–H4": 1.5}, "bader_charge_e": 0.76, "bader_charges_e": {"Si1": 0.99, "H2": -0.62, "Si3": 0.99, "H4": -0.62}, "work_function_eV": {"clean": 5.2, "with_it": 5.14}, "d_band_centre_of_the_bonded_atoms_when_clean_eV": -1.38, "largest_move_of_a_slab_atom_Å": 0.11, "wavenumbers_cm-1": "230 235 240 268 325 328 506 511 537 547 2090 2098", "poses_and_their_eV_above_it_on_the_structures_mesh": [["Si to 4 Ru (×2)", 0.0], ["Si to 4 Ru; Si to 3 Ru", 0.62]], "structure_Å": "Si1 0.00 0.00 1.39; H2 0.13 -0.01 2.89; Si3 0.00 2.86 1.39; H4 0.13 2.86 2.89; Ru(s) 1.20 1.43 -0.21; Ru(s) 1.20 -1.30 -0.26; Ru(s) -1.53 1.43 0.10; Ru(s) -1.53 -1.35 0.05; Ru(s) 1.20 4.16 -0.26; Ru(s) -1.53 4.21 0.05"}, "run_times": ["a search for a fragment's poses with the learned potential PET-MAD (60 atoms): 184 s on 16 vCPUs (Intel Xeon).", "relaxations with a learned potential, and not DFT (60 atoms): 12 s on one shared H100.", "rev-vdW-DF2 relaxation of a slab, 3 runs (56 to 60 atoms): 27 to 68 s each on 16 vCPUs (AMD EPYC).", "rev-vdW-DF2 single point on a slab, with a search for lower electronic states, 3 runs (56 to 60 atoms): 19 to 334 s each on 16 vCPUs (AMD EPYC, Intel Xeon).", "r²SCAN+rVV10 single point on a slab, with a search for lower electronic states, 2 runs (56 to 60 atoms): 134 to 165 s each on 16 vCPUs (AMD EPYC).", "optB88-vdW single point on a slab, with a search for lower electronic states, 2 runs (56 to 60 atoms): 45 to 85 s each on 16 vCPUs (AMD EPYC).", "RPBE single point on a slab, with a search for lower electronic states, 2 runs (56 to 60 atoms): 32 to 65 s each on 16 vCPUs (AMD EPYC, Intel Xeon).", "rev-vdW-DF2 force constants of an adsorbate by finite differences in the DFT code (60 atoms): 253 s on 16 vCPUs (AMD EPYC)."]}